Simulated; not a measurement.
{"formula": "La2Ga3Si2", "space_group": "C2/m", "property": "Bader charges", "method": {"name": "r²SCAN, with Bader's analysis of the density", "program": "our DFT code", "known_error": "In our tests on over 100 crystals, our DFT code's and VASP's mean charges of an element differed by 0.01 e in the median, and by about 0.3 e at most, in perchlorates, where our DFT code's match a calculation with all the electrons."}, "notes": ["A Bader charge is not an oxidation state: in a salt it's usually smaller, and in an alloy it also counts how the atoms share the space.", "Our own script averages the atoms' charges, and gives any maximum of the density on a bond between two like atoms of a non-metal or metalloid to those atoms.", "Electrons between the atoms, as in an electride, count as an atom's unless the density has a maximum there."], "caution": "The crystal's structure or ground state is in some doubt; see the notes after the results.", "structure": {"cell": {"a": 10.876, "b": 4.252, "c": 6.801, "beta": 102.44}, "sites": [["La", "4i", 0.3769, 0, 0.6854], ["Ga", "2a", 0, 0, 0], ["Ga", "4i", 0.3098, 0, 0.1466], ["Si", "4i", 0.0861, 0, 0.6386]], "relaxed_in": "r²SCAN", "starting_structure": "a calculated one from the Alexandria database"}, "values": {"mean_charges_e": {"La": 1.33, "Ga": -0.3, "Si": -0.87}, "mean_basin_volumes_Å3": {"La": 22.5, "Ga": 21.4, "Si": 22.2}}, "ground_state": {"method": "r²SCAN", "program": "our DFT code", "energy_above_hull_meV_per_atom": 174, "magnetic_order": "none"}, "notes_on_the_results": {"notes": ["The remaining notes are on the crystal's structure and ground state.", "Started from a learned potential's guess instead, DFT relaxes the crystal into another form, with space group C2/m and 22.27 Å³ per atom, which is 64 meV per atom lower, and which the energy above the hull doesn't count."]}, "run_times": {"this_property": ["Our DFT code, r²SCAN single point with Bader charges (7 atoms, 576 k-points): 5 s on 16 vCPUs (AMD EPYC)."]}}